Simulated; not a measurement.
{"formula": "C8H2Cl5N", "space_group": "P2_1/m", "property": "refractive index and optical absorption", "method": {"name": "r²SCAN+rVV10 by independent particles, moved to HSE06's gap, without excitons, local fields, phonons or spin–orbit coupling", "program": "dft", "known_error": "In our tests on three crystals of molecules or rare-gas atoms the refractive index was 6 to 9% too high, partly because their relaxed cells are denser than the measured ones."}, "notes": ["Local fields, which are strong in a molecule or a molecular ion, would lower the index most along its bonds, and can halve the birefringence.", "The onsets rest on HSE06's gap, which is too narrow in such crystals, and leave out excitons, which lower a real edge and so take back much of that error, or reverse it. In our two tests, that gap lay 0.3 and 0.4 eV above the measured edge of absorption.", "Coordinates of k are in the reciprocal axes of the conventional cell.", "The remaining notes are on the crystal's structure and ground state.", "In a crystal of molecules, the gap in r²SCAN+rVV10 was typically 35 to 45% narrower than by G₀W₀ in our tests."], "values": {"refractive_index_at_long_wavelengths": 1.86, "electronic_permittivity": 3.46, "refractive_index_at_589_nm": 1.92, "refractive_index_at_589_nm_by_polarisation": {"along b": 1.66, "at 45° from a": 2.0, "at 37° from c": 2.08}, "birefringence_at_long_wavelengths": 0.355, "birefringence_at_589_nm": 0.421, "abbe_number": 18, "onset_of_direct_absorption_at_1_per_μm_eV": 3.73, "onset_above_band_gap_eV": 0.26, "onset_of_direct_absorption_at_10_per_μm_eV": 3.99, "direct_absorption_at_589_nm_per_μm": 0, "efficiency_of_an_ideal_solar_cell_0.5_μm_thick_by_direct_absorption_percent": 0.7}, "structure": {"cell": {"a": 7.804, "b": 6.886, "c": 9.377, "beta": 98.2}, "sites": [["C", "2e", 0.0323, 0.25, 0.006], ["C", "2e", 0.0757, 0.25, 0.155], ["C", "2e", 0.6631, 0.25, 0.295], ["C", "2e", 0.7235, 0.25, 0.0246], ["C", "2e", 0.7683, 0.25, 0.1721], ["C", "2e", 0.8583, 0.25, 0.9412], ["C", "2e", 0.9358, 0.25, 0.3901], ["C", "2e", 0.9405, 0.25, 0.2353], ["H", "2e", 0.2097, 0.25, 0.2046], ["H", "2e", 0.5901, 0.25, 0.9731], ["N", "2e", 0.784, 0.25, 0.4277], ["Cl", "2e", 0.121, 0.25, 0.51], ["Cl", "2e", 0.1963, 0.25, 0.9013], ["Cl", "2e", 0.8109, 0.25, 0.7565], ["Cl", "4f", 0.4724, 0.539, 0.7088]], "relaxed_in": "r²SCAN+rVV10", "starting_structure": "a measured one from the Crystallography Open Database"}, "ground_state": {"method": "r²SCAN+rVV10", "program": "dft", "energy_above_hull_meV_per_atom": 194, "magnetic_order": "none"}, "notes_on_the_results": {"notes": ["Every transition is moved up by 0.77 eV, which makes the least direct gap 3.52 eV, as in HSE06. The band gap in HSE06 is 3.46 eV, and without phonons nothing is absorbed between the two.", "The transition across r²SCAN+rVV10's least direct gap, at the zone-boundary point k = (0.5, 0, 0), is forbidden or nearly so: its Kane energy 2|p|²/m is under 0.01 eV. The first transition at that point whose mean Kane energy is 1 eV or more lies 1.02 eV higher.", "Some polarisation reaches 1 per μm at 3.54 eV, and at 4.00 eV all of them do, a spread of 0.46 eV. The first polarisation lies at 44° from a and the last along b, 90° apart. In between, the strongest absorption falls back to 1.7 per μm, at 3.70 eV.", "Up to 11 eV, the mean ε₂, smoothed by 0.1 eV, has 7 peaks, of which the lowest in energy and the most prominent are 1.6 at 4.1 eV, 5.4 at 4.7 eV, 2.6 at 6.4 eV and 2.2 at 7.0 eV.", "The remaining notes are on the crystal's structure and ground state.", "Its volume ends 6% smaller than in the measured structure from which it began. The calculation leaves out thermal and zero-point expansion."]}, "run_times": {"this_property": ["HSE06 single point with band energies (32 atoms, 24 k-points, bands at 4 k-points): 18 s on 32 vCPUs (AMD EPYC).", "r²SCAN+rVV10 single point with independent-particle optics (32 atoms, 36 k-points, 18-point k-mesh for the optics, 177 bands, k·p interpolation between the k-points): 20 s on 16 vCPUs (AMD EPYC).", "r²SCAN+rVV10 single point with independent-particle optics (32 atoms, 36 k-points, 1 k-point for the optics, 52 empty bands): 20 s on 16 vCPUs (Intel Xeon).", "Together these used 20 vCPU-minutes."]}}